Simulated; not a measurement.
{"formula": "LiTl3Co2Cl8", "space_group": "P-3m1", "property": "refractive index and optical absorption", "method": {"name": "r²SCAN+U+rVV10 by independent particles, moved to HSE06's gap, without excitons, local fields, phonons or spin–orbit coupling", "program": "dft", "known_error": "We have no test on magnets, and in our tests on 54 other crystals with direct gaps over 1.2 eV, it missed the refractive index measured below the gap by 3% on average."}, "notes": ["In a magnet one shift for all transitions is crude, and those within an ion's own shell, which colour many such crystals, are missing. If p, d or f levels of Tl form a band edge, spin–orbit coupling mixes them, which can brighten a weak or forbidden transition, though not one that parity forbids, and can shrink the spread between polarisations.", "Spin–orbit coupling, which is left out, narrows the band gap by an estimated 0.05 eV, and may move the onsets by as much.", "The onsets share the error of HSE06's gap. In our tests on 44 magnetic insulators of 3d metals, HSE06 missed the measured gap, mostly an edge of absorption, by 0.7 eV on average, and was usually too wide.", "The remaining notes are on the crystal's structure and ground state.", "In our tests on five chlorides and bromides, the gap in r²SCAN with a U was up to 1.5 eV too narrow.", "r²SCAN+U+rVV10 can choose the wrong magnetic order, or give one to a crystal that really has none."], "caution": "Some of these results are doubtful; see the notes after them.", "structure": {"cell": {"a": 6.938, "c": 8.803}, "sites": [["Li", "1a", 0, 0, 0], ["Tl", "1b", 0, 0, 0.5], ["Tl", "2d", "1/3", "2/3", 0.121], ["Co", "2d", "1/3", "2/3", 0.71], ["Cl", "2d", "1/3", "2/3", 0.457], ["Cl", "6i", 0.1611, 0.8389, 0.8152]], "relaxed_in": "r²SCAN+U+rVV10 (U = 2.3 eV on Co)", "starting_structure": "a calculated one from the Alexandria database"}, "values": {"refractive_index_at_long_wavelengths": 1.89, "electronic_permittivity": 3.58, "refractive_index_at_589_nm": 1.94, "refractive_index_at_589_nm_by_polarisation": {"across c": 1.91, "along c": 2.0}, "birefringence_at_long_wavelengths": 0.081, "birefringence_at_589_nm": 0.09, "abbe_number": 27, "onset_of_direct_absorption_at_1_per_μm_eV": 4.31, "onset_above_band_gap_eV": 0.08, "onset_of_direct_absorption_at_10_per_μm_eV": 4.85, "direct_absorption_at_589_nm_per_μm": 0, "efficiency_of_an_ideal_solar_cell_0.5_μm_thick_by_direct_absorption_percent": 0.0}, "ground_state": {"method": "r²SCAN+U+rVV10", "program": "dft", "energy_above_hull_meV_per_atom": 47, "magnetic_order": "antiferromagnetic"}, "notes_on_the_results": {"notes": ["Every transition is moved up by 0.92 eV, which makes the least direct gap 4.30 eV, as in HSE06. The band gap in HSE06 is 4.23 eV, and without phonons nothing is absorbed between the two.", "The transition across r²SCAN+U+rVV10's least direct gap is weak: its Kane energy 2|p|²/m is 0.09 eV, as a mean over polarisations (0.08 across c and 0.09 along c). The first transition at that point whose mean Kane energy is 1 eV or more lies 1.36 eV higher.", "Some polarisation reaches 1 per μm at 4.30 eV, and at 4.41 eV all of them do, a spread of 0.11 eV. By axis, it is first reached at 4.31 eV across c and 4.32 eV along c.", "Up to 11 eV, the mean ε₂, smoothed by 0.1 eV, has a peak of 5.7 at 6.9 eV.", "The order of its spins splits polarisations that the given structure makes alike, so the spread of the onsets is unsure, and the birefringence may owe something to that order."]}, "run_times": {"this_property": ["HSE06 single point with band energies (28 atoms, 8 k-points, bands at 5 k-points, spin-polarised): 2.3 min on 32 vCPUs (Intel Xeon).", "r²SCAN+U+rVV10 single point with independent-particle optics (28 atoms, 72 k-points, 284 bands, k·p interpolation between the k-points, spin-polarised): 5.2 min on 16 vCPUs (Intel Xeon).", "r²SCAN+U+rVV10 single point with independent-particle optics (28 atoms, 72 k-points, 1 k-point for the optics, 77 empty bands, spin-polarised): 2.9 min on 16 vCPUs (Intel Xeon).", "Together these used 3.4 vCPU-hours."]}}